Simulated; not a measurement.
{"formula": "Cu8GaAl2", "space_group": "C2/m", "property": "optical response and colour of a metal", "method": {"name": "r²SCAN", "program": "dft", "known_error": "In our tests on 21 metals, its reflectance near 633 nm missed the measured one by 4 percentage points in the median, but by 19 to 28 in copper, TiN and AuAl₂, and in an earlier test by 38 in VN."}, "notes": ["The spectrum is that of independent particles, without local fields or spin–orbit coupling. The free electrons' damping isn't calculated, but taken as 0.1 eV. The transitions between bands are smeared by 0.1 eV, and their lifetimes, which would smooth peaks and dips, are left out.", "A reflectance is a flat surface's at normal incidence, and the colour is that of its mirror reflection in daylight. They and ε are means over polarisations. The film is free-standing and has that mean ε, and the sunlight is AM1.5G. The sphere is far smaller than the wavelength, and a value for a range is a mean over photon energy.", "r²SCAN puts the filled d bands of Cu too high, so any transitions from them begin too low, in a true metal by some tenths of an eV.", "The lowest plasmon is taken as the first energy at which ε₁ rises through zero with an ε₂ under 2, or under 5 if that zero is sharp. The strongest peak of energy loss can lie far higher. Over 8 eV ε₁ often grazes zero, so the plasmon can be many eV wide, and another zero could have counted. Its energy hasn't been tested against measurement."], "structure": {"cell": {"a": 12.978, "b": 3.711, "c": 5.833, "beta": 107.25}, "sites": [["Cu", "4i", 0.0919, 0, 0.4518], ["Cu", "4i", 0.1794, 0, 0.9095], ["Cu", "4i", 0.3596, 0, 0.8137], ["Cu", "4i", 0.4583, 0, 0.2746], ["Ga", "2a", 0, 0, 0], ["Al", "4i", 0.2789, 0, 0.3523]], "relaxed_in": "r²SCAN", "starting_structure": "a calculated one from the Alexandria database"}, "values": {"unscreened_plasma_energy_of_free_electrons_eV": 7.7, "least_unscreened_plasma_energy_over_polarisations_eV": 7.34, "polarisation_of_plasmon_and_onset": "in the direction in which the crystal conducts best", "lowest_plasmon_eV": 16.58, "interband_onset_eV": null, "reflectance_percent": {"450 nm": 56, "550 nm": 56, "633 nm": 68, "650 nm": 72}, "permittivity_at_633_nm": {"ε1": -9.3, "ε2": 8.5}, "interband_ε2": {"0.5 eV": 96, "0.75 eV": 35, "1 eV": 14, "1.25 eV": 7.8, "1.5 eV": 5.8, "2 eV": 8.2, "3 eV": 11, "5 eV": 7.1}, "plasmonic_quality_−ε1/ε2_at_633_nm": 1.1, "colour_CIELAB": {"L*": 81, "a*": 7, "b*": 2, "C*": 7}, "sunlight_absorbed_by_an_opaque_piece_percent": 23, "daylight_through_a_10_nm_film_percent": 36, "width_of_hyperbolic_range_eV": 0.0, "absorption_of_a_small_sphere_in_water_um2_per_um3": {"400 to 700 nm": 21, "700 to 1350 nm": 1.9}, "mean_interband_ε2_from_800_to_2500_nm": 25}, "ground_state": {"method": "r²SCAN", "program": "dft", "energy_above_hull_meV_per_atom": 25, "magnetic_order": "none"}, "notes_on_the_results": {"notes": ["The free electrons' plasma energy is 7.70 eV (8.2 at 47° from c, 7.6 along b and 7.3 at 30° from a). The plasmon is given for light polarised in the direction in which the crystal conducts best. With the transitions between bands, the lowest plasmon lies at 16.58 eV, where that polarisation's ε₁ rises through zero and ε₂, with the free electrons' part, is 0.90.", "Up to 8 eV, the mean ε₂ of the transitions between bands has a local peak of 13 at 2.7 eV. For light polarised in the direction in which the crystal conducts best, the ε₂ of the transitions between bands is already over 1 at 0.3 eV, the lowest energy that is looked at, so no onset is given. A clear window, in which it stays under 1 just above the plasmon, is looked for only where the plasmon lies under 5 eV.", "The absorption of a small sphere of it in water has no strong, clear peak between 0.5 and 5 eV, but rises to 71 μm² per μm³ by 5 eV. The sphere's plasmon needs ε₁ near −3.5 and a small ε₂."]}, "run_times": {"this_property": ["r²SCAN single point with independent-particle optics (11 atoms, 450 k-points, 132 bands, k·p interpolation between the k-points): 59 s on 16 vCPUs (AMD EPYC)."]}}